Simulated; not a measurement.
{"formula": "CaNb2Ru3", "space_group": "P4/mmm", "property": "electric field gradients and quadrupole couplings", "method": {"name": "r²SCAN", "program": "dft", "known_error": "In our tests on 74 crystals, 83 quadrupole couplings of various elements lay typically 10% from the measured ones, and within 25% four times in five, though small ones can be far off."}, "notes": ["The gradients are for atoms at rest. Vzz is the tensor's principal value of largest size. A coupling is the size of eQVzz/h, for the isotope's tabulated quadrupole moment Q (Stone, IAEA, INDC(NDS)-0833, 2021). A site's number counts its element's sites in the structure's order."], "caution": "Some of these results are doubtful; see the notes after them.", "structure": {"cell": {"a": 3.185, "c": 10.195}, "sites": [["Ca", "1a", 0, 0, 0], ["Nb", "2g", 0, 0, 0.3385], ["Ru", "1d", 0.5, 0.5, 0.5], ["Ru", "2h", 0.5, 0.5, 0.2073]], "relaxed_in": "r²SCAN", "starting_structure": "a calculated one from the Alexandria database"}, "values": {"sites": {"Ca": {"Vzz_1e21_V_per_m2": -1.44, "asymmetry": 0.0, "isotope": "43Ca", "quadrupole_coupling_size_MHz": 1.42, "highest_NQR_line_MHz": 0.305}, "Nb": {"Vzz_1e21_V_per_m2": 1.69, "asymmetry": 0.0, "Vzz_axis": "along c", "isotope": "93Nb", "quadrupole_coupling_size_MHz": 13.1, "highest_NQR_line_MHz": 2.18}, "Ru1": {"Vzz_1e21_V_per_m2": -2.79, "asymmetry": 0.0, "isotope": "101Ru", "quadrupole_coupling_size_MHz": 31.0, "highest_NQR_line_MHz": 9.3}, "Ru2": {"Vzz_1e21_V_per_m2": 2.04, "asymmetry": 0.0, "isotope": "101Ru", "quadrupole_coupling_size_MHz": 22.7, "highest_NQR_line_MHz": 6.81}}}, "ground_state": {"method": "r²SCAN", "program": "dft", "energy_above_hull_meV_per_atom": 9, "magnetic_order": "none"}, "notes_on_the_results": {"notes": ["By Löwdin's projections, Nb's d orbitals hold 4.08 electrons, and dxy + dx²−y² − (dxz + dyz)/2 − dz² is +0.08, with z along the axis of Vzz. These counts move charge from anions to cations, so they compare only between sites with like neighbours, and to about 0.03 electron. A positive imbalance makes Vzz more positive, but uneven p orbitals, which aren't counted, often outweigh it.", "At Ca, Ru1 and Ru2, a coarser mesh of k-points may change the gradient by up to a quarter, or by 0.04 × 10²¹ V/m² where it is small."]}, "run_times": {"this_property": ["r²SCAN single point with electric field gradients (6 atoms, 3,888 k-points): 14 s on 16 vCPUs (AMD EPYC).", "r²SCAN single point with electric field gradients (6 atoms, 1,800 k-points): 22 s on 4 vCPUs (AMD EPYC).", "r²SCAN single point (6 atoms, 864 k-points): 11 s on 4 vCPUs (AMD EPYC).", "Together these used 5.9 vCPU-minutes."]}}